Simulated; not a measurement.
{"series": "Ions by the loss of F from AlH₃₋ₙFₙ, in the gas", "what_changes": "the number of H ligands that F replaces, n", "about": "These values are gathered from the members' own records, and the series may have further members that aren't given here. A pair of members is compared in the methods that have both. The methods disagree on it if two put it in opposite orders, each by more than any stated margin, and it's otherwise too close to tell if one is within that margin. Signs are counted likewise. A percentage is null where the mean size is within the margin. Agreement between methods doesn't show that they're right.", "quantities": [{"quantity": "the threshold at 0 K of dissociative attachment, with the electron on what is lost, in eV", "methods_and_checks": ["A threshold is the least energy that an electron has to bring for the parts at rest, with no barrier or resonance calculated, and a negative one means that the step gives out energy. Single points in PySCF, in a triple-zeta basis with diffuse functions (quadruple zeta for CCSD(T)), on ωB97X-D3(BJ) structures, with a shared spin–orbit shift and, unless the value is vertical, zero-point energy. A member may never have been made. Each ion has the lowest form that any start reached. Other isomers weren't searched for, and may lie lower. Thresholds of attachment aren't checked against measurements."], "members": [{"member": "e⁻ + AlH2F → AlH2 + F⁻", "ωB97M-V": 3.49, "PBE0-D3(BJ)": 3.3, "r²SCAN-D4": 3.36, "B2GP-PLYP-D3(BJ)": 3.42, "CCSD(T)": 3.5}, {"member": "e⁻ + AlHF2 → AlHF + F⁻", "ωB97M-V": 3.45, "PBE0-D3(BJ)": 3.28, "r²SCAN-D4": 3.34, "B2GP-PLYP-D3(BJ)": 3.38, "CCSD(T)": 3.48}, {"member": "e⁻ + AlF3 → AlF2 + F⁻", "ωB97M-V": 3.31, "PBE0-D3(BJ)": 3.14, "r²SCAN-D4": 3.2, "B2GP-PLYP-D3(BJ)": 3.23, "CCSD(T)": 3.35}], "agreement": {"margin": 0.05, "all methods": {"on_each_member's_sign": {"agree": 3, "disagree": 0}, "on_each_pair's_order": {"agree": 2, "disagree": 0, "too_close_to_tell": 1}}, "PBE0-D3(BJ) against ωB97M-V": {"on_each_member's_sign": {"agree": 3, "disagree": 0}, "on_each_pair's_order": {"agree": 2, "disagree": 0, "too_close_to_tell": 1}, "mean_difference": -0.177, "mean_absolute_difference_as_percent_of_the_mean_size": 5.2, "mean_absolute_difference_in_changes_between_members_as_percent_of_their_mean_size": 11.1}, "r²SCAN-D4 against ωB97M-V": {"on_each_member's_sign": {"agree": 3, "disagree": 0}, "on_each_pair's_order": {"agree": 2, "disagree": 0, "too_close_to_tell": 1}, "mean_difference": -0.117, "mean_absolute_difference_as_percent_of_the_mean_size": 3.4, "mean_absolute_difference_in_changes_between_members_as_percent_of_their_mean_size": 11.1}, "B2GP-PLYP-D3(BJ) against ωB97M-V": {"on_each_member's_sign": {"agree": 3, "disagree": 0}, "on_each_pair's_order": {"agree": 2, "disagree": 0, "too_close_to_tell": 1}, "mean_difference": -0.0733, "mean_absolute_difference_as_percent_of_the_mean_size": 2.1, "mean_absolute_difference_in_changes_between_members_as_percent_of_their_mean_size": 5.6}, "CCSD(T) against ωB97M-V": {"on_each_member's_sign": {"agree": 3, "disagree": 0}, "on_each_pair's_order": {"agree": 2, "disagree": 0, "too_close_to_tell": 1}, "mean_difference": 0.0267, "mean_absolute_difference_as_percent_of_the_mean_size": 0.8, "mean_absolute_difference_in_changes_between_members_as_percent_of_their_mean_size": 16.7}}}, {"quantity": "the threshold at 0 K of dissociative ionisation, in eV", "methods_and_checks": ["A threshold is the least energy that an electron has to bring for the parts at rest, with no barrier or resonance calculated, and a negative one means that the step gives out energy. Single points in PySCF, in a triple-zeta basis with diffuse functions (quadruple zeta for CCSD(T)), on ωB97X-D3(BJ) structures, with a shared spin–orbit shift and, unless the value is vertical, zero-point energy. A member may never have been made. Each ion has the lowest form that any start reached. Other isomers weren't searched for, and may lie lower. The check that follows covers only the members that are marked as within it. On 16 measured thresholds of dissociative ionisation (of halomethanes, three hydrides and three carbonyls), ωB97M-V is off by a mean of 0.25 eV (2.1%), which passes the limit of 3% that was set beforehand, as do its trends."], "members": [{"member": "e⁻ + AlH2F → AlH2⁺ + F + 2 e⁻", "ωB97M-V": 13.79, "PBE0-D3(BJ)": 13.74, "r²SCAN-D4": 13.93, "B2GP-PLYP-D3(BJ)": 13.83, "CCSD(T)": 13.94}, {"member": "e⁻ + AlHF2 → AlHF⁺ + F + 2 e⁻", "ωB97M-V": 14.41, "PBE0-D3(BJ)": 14.36, "r²SCAN-D4": 14.53, "B2GP-PLYP-D3(BJ)": 14.46, "CCSD(T)": 14.54}, {"member": "e⁻ + AlF3 → AlF2⁺ + F + 2 e⁻", "ωB97M-V": 15.22, "PBE0-D3(BJ)": 15.16, "r²SCAN-D4": 15.29, "B2GP-PLYP-D3(BJ)": 15.25, "CCSD(T)": 15.32}], "agreement": {"margin": 0.05, "all methods": {"on_each_member's_sign": {"agree": 3, "disagree": 0}, "on_each_pair's_order": {"agree": 3, "disagree": 0}}, "PBE0-D3(BJ) against ωB97M-V": {"on_each_member's_sign": {"agree": 3, "disagree": 0}, "on_each_pair's_order": {"agree": 3, "disagree": 0}, "mean_difference": -0.0533, "mean_absolute_difference_as_percent_of_the_mean_size": 0.4, "mean_absolute_difference_in_changes_between_members_as_percent_of_their_mean_size": 0.7}, "r²SCAN-D4 against ωB97M-V": {"on_each_member's_sign": {"agree": 3, "disagree": 0}, "on_each_pair's_order": {"agree": 3, "disagree": 0}, "mean_difference": 0.11, "mean_absolute_difference_as_percent_of_the_mean_size": 0.8, "mean_absolute_difference_in_changes_between_members_as_percent_of_their_mean_size": 4.9}, "B2GP-PLYP-D3(BJ) against ωB97M-V": {"on_each_member's_sign": {"agree": 3, "disagree": 0}, "on_each_pair's_order": {"agree": 3, "disagree": 0}, "mean_difference": 0.04, "mean_absolute_difference_as_percent_of_the_mean_size": 0.3, "mean_absolute_difference_in_changes_between_members_as_percent_of_their_mean_size": 1.4}, "CCSD(T) against ωB97M-V": {"on_each_member's_sign": {"agree": 3, "disagree": 0}, "on_each_pair's_order": {"agree": 3, "disagree": 0}, "mean_difference": 0.127, "mean_absolute_difference_as_percent_of_the_mean_size": 0.9, "mean_absolute_difference_in_changes_between_members_as_percent_of_their_mean_size": 3.5}}}, {"quantity": "the threshold at 0 K of dissociative attachment, with the electron on what remains, in eV", "methods_and_checks": ["A threshold is the least energy that an electron has to bring for the parts at rest, with no barrier or resonance calculated, and a negative one means that the step gives out energy. Single points in PySCF, in a triple-zeta basis with diffuse functions (quadruple zeta for CCSD(T)), on ωB97X-D3(BJ) structures, with a shared spin–orbit shift and, unless the value is vertical, zero-point energy. A member may never have been made. Each ion has the lowest form that any start reached. Other isomers weren't searched for, and may lie lower. Thresholds of attachment aren't checked against measurements."], "members": [{"member": "e⁻ + AlH2F → AlH2⁻ + F", "ωB97M-V": 5.72, "PBE0-D3(BJ)": 5.53, "r²SCAN-D4": 5.72, "B2GP-PLYP-D3(BJ)": 5.84, "CCSD(T)": 5.73}, {"member": "e⁻ + AlHF2 → AlHF⁻ + F", "ωB97M-V": 5.42, "PBE0-D3(BJ)": 5.27, "r²SCAN-D4": 5.48, "B2GP-PLYP-D3(BJ)": 5.54, "CCSD(T)": 5.48}, {"member": "e⁻ + AlF3 → AlF2⁻ + F", "ωB97M-V": 4.56, "PBE0-D3(BJ)": 4.46, "r²SCAN-D4": 4.71, "B2GP-PLYP-D3(BJ)": 4.7, "CCSD(T)": 4.69}], "agreement": {"margin": 0.05, "all methods": {"on_each_member's_sign": {"agree": 3, "disagree": 0}, "on_each_pair's_order": {"agree": 3, "disagree": 0}}, "PBE0-D3(BJ) against ωB97M-V": {"on_each_member's_sign": {"agree": 3, "disagree": 0}, "on_each_pair's_order": {"agree": 3, "disagree": 0}, "mean_difference": -0.147, "mean_absolute_difference_as_percent_of_the_mean_size": 2.8, "mean_absolute_difference_in_changes_between_members_as_percent_of_their_mean_size": 7.8}, "r²SCAN-D4 against ωB97M-V": {"on_each_member's_sign": {"agree": 3, "disagree": 0}, "on_each_pair's_order": {"agree": 3, "disagree": 0}, "mean_difference": 0.07, "mean_absolute_difference_as_percent_of_the_mean_size": 1.3, "mean_absolute_difference_in_changes_between_members_as_percent_of_their_mean_size": 12.9}, "B2GP-PLYP-D3(BJ) against ωB97M-V": {"on_each_member's_sign": {"agree": 3, "disagree": 0}, "on_each_pair's_order": {"agree": 3, "disagree": 0}, "mean_difference": 0.127, "mean_absolute_difference_as_percent_of_the_mean_size": 2.4, "mean_absolute_difference_in_changes_between_members_as_percent_of_their_mean_size": 1.7}, "CCSD(T) against ωB97M-V": {"on_each_member's_sign": {"agree": 3, "disagree": 0}, "on_each_pair's_order": {"agree": 3, "disagree": 0}, "mean_difference": 0.0667, "mean_absolute_difference_as_percent_of_the_mean_size": 1.3, "mean_absolute_difference_in_changes_between_members_as_percent_of_their_mean_size": 10.3}}}]}